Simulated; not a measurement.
{"material": "amorphous Hf₅₆Ba₄₄ oxynitride with 33% N", "family": "amorphous high-κ oxides", "design": {"base": "Hf", "second": "Ba", "second_percent": 44, "third": null, "third_percent": 0, "fourth": null, "fourth_percent": 0, "nitrogen": 33}, "nominal_atomic_percent": {"Ba": 18.81, "Hf": 23.94, "N": 18.89, "O": 38.36}, "method": "One cell of this glass, which learned potentials quenched from the melt and DFT then relaxed. One cell's values scatter about the glass's. Springs kept the hot anions from pairing. So fast a quench leaves more disorder than a real glass has, and the composition may really crystallise or unmix. VASP then calculated the cells in r²SCAN+rVV10 at one k-point, without spin. A cell counts as relaxed if no force is over 0.15 eV/Å. A learned potential proposes how the ions follow a strain or a field, and directions in which it slides are pinned. That can leave one cell's modulus a fifth too high. The moduli are Voigt's averages, an upper bound. Neighbours are counted within 1.32 times the cation's usual distance to its three nearest anions, and their means are over the cations. The mean bond length averages each kind of bond's median. The formation energy is from the elements' crystals and molecules, whose runs had their own cutoff and k-meshes, with no correction. The electrons' responses are plain r²SCAN's. The spectrum is of independent electrons on a finer mesh, with the empty bands raised by HSE06's shift. Tauc's line is fitted where α is 30,000 to 200,000 per cm, and no gap is given where it ends well below the cells' lowest transitions. The index is at 633 nm, from ε∞ in a finite field, with that spectrum's dispersion.", "check_against_measurements": {"summary": "Against measurements on dense films and bulk glasses of oxides and oxynitrides, this method's mean error, and its root-mean-square error in a change, were: density 1% low and 5% (45 cases); Young's modulus 18% low and 21% (29 cases); index 1% high and 3% (34 cases); dielectric constant κ 3% low and 37% (76 cases); Tauc gap 13% low and 23% (31 cases, and 1 with no value). Over amorphous materials of all sorts, they were 1% high and 2% for 50 bond lengths, and 1% high and 13% for 53 coordination numbers. No formation energy or thermal conductivity was compared.", "properties": {"density": {"bar": "met", "least_change_taken_as_resolved": "12%"}, "Young's modulus": {"bar": "missed, with an error in a change of 21% (23% among films), against a bar of 11% and 64% for predicting no change", "least_change_taken_as_resolved": "26%"}, "refractive index": {"bar": "missed, with an error in a change of 4.1% among films, against a bar of 3.5% and 19% for predicting no change", "least_change_taken_as_resolved": "7%"}, "dielectric constant κ": {"bar": "missed, with an error in a change of 37% (45% among films), against a bar of 15% and 90% for predicting no change", "least_change_taken_as_resolved": "57%"}, "Tauc gap": {"bar": "missed, with an error in a change of 23%, against a bar of 9% and 39% for predicting no change", "least_change_taken_as_resolved": "26%"}, "mean bond length": {"bar": "missed, with an error in a change of 2.7% among films, against a bar of 2% and 22% for predicting no change", "least_change_taken_as_resolved": "4%"}, "mean coordination number": {"bar": "missed, with an error in a change of 13% (15% among films), against a bar of 10% and 69% for predicting no change", "least_change_taken_as_resolved": "17%"}}}, "atoms_in_the_cell": {"Ba": 18, "Hf": 23, "N": 18, "O": 37}, "density_g_per_cm3": 7.218, "youngs_modulus_gpa": 66.797, "mean_coordination": 5.61, "mean_bond_length_angstrom": 2.41, "formation_energy_ev_per_atom": -2.781, "static_dielectric_constant": 16.832, "refractive_index": 2.11, "tauc_gap_ev": 3.622, "bulk_modulus_gpa": 49.844, "shear_modulus_gpa": 26.161, "electronic_dielectric_constant": 4.226, "hse06_gap_between_levels_at_gamma_ev": 3.063, "failures": [], "structure_from_the_learned_potential": {"cubic_cell_side_angstrom": 11.949, "positions_angstrom": {"Ba": [[8.59, 11.75, 1.714], [9.012, 9.341, 8.392], [8.084, 10.85, 5.175], [4.076, 8.153, 4.712], [9.209, 4.495, 6.915], [0.572, 10.183, 2.432], [9.873, 7.918, 0.744], [3.529, 7.363, 0.587], [4.688, 10.814, 6.936], [2.348, 3.886, 1.002], [8.856, 3.258, 3.025], [9.318, 7.683, 4.71], [0.146, 11.493, 6.802], [6.044, 10.205, 10.759], [0.78, 7.378, 6.992], [6.917, 5.583, 11.602], [5.887, 2.003, 0.091], [9.577, 1.746, 9.743]], "Hf": [[2.377, 10.117, 10.867], [0.072, 2.301, 3.577], [11.51, 1.303, 0.588], [2.526, 4.727, 4.432], [0.692, 3.66, 6.611], [4.516, 4.625, 9.14], [2.661, 0.914, 3.746], [5.223, 4.638, 6.014], [0.904, 4.848, 9.69], [5.927, 1.253, 4.69], [0.444, 7.783, 10.49], [6.4, 1.741, 8.347], [6.814, 8.555, 2.063], [1.789, 1.935, 9.9], [4.252, 7.746, 8.636], [2.775, 0.602, 0.651], [6.751, 7.237, 6.923], [10.838, 4.373, 0.289], [5.795, 4.914, 2.837], [0.209, 5.926, 3.096], [11.493, 10.729, 10.43], [4.615, 10.853, 2.397], [3.308, 2.172, 7.175]], "N": [[2.07, 2.969, 3.633], [10.67, 11.483, 0.16], [1.345, 1.883, 7.739], [3.575, 10.693, 0.494], [1.212, 1.097, 1.833], [11.52, 4.157, 2.207], [1.325, 0.028, 10.861], [0.048, 5.916, 11.342], [0.663, 5.452, 5.021], [1.19, 8.891, 0.018], [4.989, 6.06, 7.498], [4.138, 0.953, 2.246], [0.302, 2.948, 10.92], [6.572, 0.758, 6.542], [2.684, 3.815, 9.391], [6.049, 8.632, 8.302], [11.766, 4.78, 7.996], [2.861, 4.032, 6.297]], "O": [[9.283, 5.503, 0.495], [3.866, 9.063, 10.132], [2.831, 10.72, 3.56], [0.985, 9.555, 9.287], [2.098, 6.048, 2.652], [4.282, 0.951, 8.478], [6.897, 3.737, 1.691], [4.539, 6.303, 10.23], [6.707, 8.45, 5.373], [4.404, 5.625, 4.359], [5.721, 3.325, 4.372], [8.517, 9.297, 2.822], [0.759, 0.582, 4.499], [8.054, 2.835, 8.198], [6.393, 10.6, 1.407], [10.25, 9.63, 6.154], [4.579, 5.131, 1.367], [3.751, 1.127, 5.483], [11.181, 2.923, 5.361], [7.66, 1.103, 3.738], [4.825, 8.711, 2.418], [10.548, 11.485, 8.912], [8.675, 7.054, 7.336], [5.154, 3.255, 7.501], [9.815, 2.564, 0.255], [3.342, 1.991, 11.338], [7.035, 5.414, 5.717], [3.147, 8.507, 7.11], [5.548, 11.201, 4.249], [1.708, 6.748, 9.263], [7.036, 0.647, 9.934], [10.572, 1.34, 2.517], [7.185, 8.166, 0.199], [11.249, 7.663, 2.964], [10.609, 8.779, 10.332], [5.873, 3.586, 10.096], [6.892, 6.578, 2.668]]}}, "structure_relaxed_by_dft": {"cubic_cell_side_angstrom": 11.952, "positions_angstrom": {"Ba": [[8.594, 11.762, 1.7], [9.001, 9.355, 8.381], [8.077, 10.841, 5.17], [4.088, 8.152, 4.718], [9.203, 4.492, 6.917], [0.552, 10.185, 2.442], [9.874, 7.916, 0.746], [3.51, 7.368, 0.592], [4.666, 10.807, 6.934], [2.358, 3.891, 1.005], [8.86, 3.264, 3.035], [9.304, 7.651, 4.701], [0.156, 11.49, 6.801], [6.05, 10.194, 10.755], [0.747, 7.417, 6.994], [6.908, 5.596, 11.621], [5.889, 2.004, 0.104], [9.547, 1.742, 9.769]], "Hf": [[2.377, 10.126, 10.862], [0.064, 2.3, 3.57], [11.521, 1.293, 0.578], [2.543, 4.726, 4.424], [0.689, 3.675, 6.589], [4.515, 4.632, 9.151], [2.645, 0.902, 3.753], [5.231, 4.635, 6.024], [0.907, 4.854, 9.679], [5.913, 1.243, 4.674], [0.431, 7.778, 10.496], [6.389, 1.731, 8.339], [6.823, 8.572, 2.059], [1.785, 1.934, 9.9], [4.254, 7.744, 8.631], [2.786, 0.602, 0.664], [6.762, 7.235, 6.92], [10.85, 4.367, 0.285], [5.817, 4.923, 2.853], [0.221, 5.931, 3.102], [11.482, 10.728, 10.422], [4.611, 10.831, 2.399], [3.318, 2.183, 7.175]], "N": [[2.058, 2.963, 3.649], [10.653, 11.48, 0.15], [1.358, 1.9, 7.734], [3.576, 10.684, 0.494], [1.21, 1.094, 1.851], [11.541, 4.15, 2.216], [1.311, 0.046, 10.884], [0.066, 5.911, 11.348], [0.674, 5.444, 5.026], [1.192, 8.885, 0.021], [5.02, 6.062, 7.509], [4.145, 0.953, 2.258], [0.301, 2.959, 10.925], [6.568, 0.756, 6.533], [2.682, 3.815, 9.404], [6.055, 8.651, 8.286], [11.762, 4.791, 7.981], [2.889, 4.05, 6.3]], "O": [[9.292, 5.506, 0.478], [3.871, 9.105, 10.086], [2.82, 10.704, 3.563], [0.981, 9.576, 9.303], [2.115, 6.057, 2.667], [4.281, 0.95, 8.487], [6.904, 3.736, 1.692], [4.527, 6.325, 10.234], [6.73, 8.452, 5.362], [4.424, 5.618, 4.36], [5.742, 3.315, 4.373], [8.531, 9.302, 2.815], [0.744, 0.568, 4.501], [8.032, 2.852, 8.225], [6.393, 10.591, 1.417], [10.279, 9.592, 6.156], [4.585, 5.129, 1.39], [3.756, 1.123, 5.481], [11.174, 2.912, 5.366], [7.651, 1.098, 3.728], [4.823, 8.697, 2.415], [10.549, 11.505, 8.904], [8.678, 7.045, 7.369], [5.151, 3.266, 7.53], [9.824, 2.563, 0.269], [3.335, 1.998, 11.347], [7.044, 5.436, 5.692], [3.136, 8.492, 7.095], [5.546, 11.177, 4.253], [1.696, 6.756, 9.255], [7.041, 0.638, 9.925], [10.581, 1.331, 2.502], [7.209, 8.181, 0.195], [11.267, 7.672, 2.975], [10.603, 8.791, 10.332], [5.862, 3.609, 10.134], [6.924, 6.585, 2.642]]}}, "run_times": ["melt and quench on the learned potential PET-MAD-S 1.6 (with VASP's single points, to correct its pressure), 6 runs (96 to 103 atoms): 4,354 to 11,588 s each on 4 vCPUs (AMD EPYC, Intel Xeon).", "r²SCAN+rVV10 relaxation in VASP, 6 runs (96 to 103 atoms): 647 to 1,199 s each on 16 vCPUs (AMD EPYC).", "r²SCAN response to a field in VASP, 4 runs (96 to 103 atoms): 2,069 to 4,391 s each on 16 vCPUs (AMD EPYC, Intel Xeon).", "r²SCAN+rVV10 force constants in VASP, 4 runs (96 to 103 atoms): 705 to 1,352 s each on 16 vCPUs (AMD EPYC, Intel Xeon).", "r²SCAN+rVV10 elastic constants in VASP, 6 runs (96 to 103 atoms): 1,520 to 3,340 s each on 16 vCPUs (AMD EPYC, Intel Xeon).", "HSE06 levels in VASP, 4 runs (96 to 103 atoms): 320 to 754 s each on 16 vCPUs (AMD EPYC).", "r²SCAN optical spectrum in VASP, 4 runs (96 to 103 atoms): 841 to 2,044 s each on 16 vCPUs (AMD EPYC, Intel Xeon)."]}